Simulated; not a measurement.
{"formula": "FeNi2", "space_group": "Cmcm", "property": "magnetic ground state among collinear orders", "method": {"name": "r²SCAN", "program": "dft", "known_error": "On metals of V to Ni other than oxides and halides in our tests, it told rightly whether a magnet has a net moment or is an antiferromagnet in 82 of 96, made strong magnets' net moments 14% too large on average, and gave moments to 13 of 22 that have no magnetic order. Its competing phases and elements may have used any of our builds. Put on one zero, their energies agreed within 0.13 meV per atom in nine of ten, but about one magnetic run in fifty ended in another state."}, "notes": ["The moments are spins alone, and a site's is that within a sphere whose radius is about 0.4 of its atom's shortest bond.", "A label such as Ni1 counts that element's sites, in the structure's order.", "Moments that are too large can reverse the polarisation's sign, as they do in iron.", "r²SCAN puts the magnetic metals Cr, Fe and Co too low in energy beside many of their compounds, so one that has been made can seem unstable, most of all where that element is among its competing phases.", "In our tests r²SCAN made most magnetic metals' net moments too large, a few by over half. A weak moment can be several times too large, and even a large one may not be real."], "caution": "Some of these results are doubtful; see the notes after them.", "values": {"magnetic_order": "ferromagnetic", "kind_of_order_is_decided_in_this_method": true, "net_moment_μB_per_formula_unit": 4.41, "magnetisation_T": 1.56, "site_moments_μB": {"Fe": 3.08, "Ni1": 0.8, "Ni2": 0.78}, "spin_polarisation_at_fermi_level_percent": -55, "list_of_orders": [{"order": "parallel spins", "energy_meV_per_magnetic_atom": 0}, {"order": "spins opposed in 1/4 of the Fe–Fe pairs at 2.59 Å, none at 3.49 Å, 1/4 at 4.24 Å and half at 5.60 Å", "energy_meV_per_magnetic_atom": 64}, {"order": "spins opposed in none of the Fe–Fe pairs at 2.59 Å, none at 3.49 Å, all at 4.24 Å and all at 5.60 Å", "energy_meV_per_magnetic_atom": 71}, {"order": "spins opposed in all of the Fe–Fe pairs at 2.59 Å, none at 3.49 Å, none at 4.24 Å and all at 5.60 Å", "energy_meV_per_magnetic_atom": 89}]}, "measured": ["Measured on FeNi2 (alloy, Fm-3m): saturation moment per atom 1.444 μB (2 K, SQUID)."], "structure": {"cell": {"a": 3.491, "b": 10.627, "c": 3.553}, "sites": [["Fe", "4c", 0, 0.0887, 0.25], ["Ni", "4c", 0, 0.4176, 0.25], ["Ni", "4c", 0, 0.7497, 0.25]], "relaxed_in": "r²SCAN", "starting_structure": "a calculated one from the Alexandria database"}, "ground_state": {"method": "r²SCAN", "program": "dft", "energy_above_hull_meV_per_atom": 21}, "notes_on_the_results": {"notes": ["By their coarse meshes of k-points, the list's energies can be several meV off.", "The polarisation is averaged over about 0.1 eV, and is negative since it favours the minority spin.", "Another structure of this formula, one from Alexandria in space group I4_1/amd, lies 5 meV per atom below the crystal.", "This is the lowest state found from 12 collinear starts. The list's distances and energies, per Fe or Ni atom, are from rougher runs with fewer k-points, on the structure relaxed from parallel spins. With the two compared states relaxed and with the full k-points, the best other state of short period (spins opposed in none of the pairs at 2.59 Å, none at 3.49 Å, all at 4.24 Å and all at 5.60 Å) lies 70 meV per Fe or Ni atom higher. An order that turns over less often, as with two layers up and two down, or unevenly, as with one spin in four, lies closer to parallel spins, at +64 meV per Fe or Ni atom in the rougher runs, but isn't counted as the best other state. The list leaves out further states, from +112 up."]}}